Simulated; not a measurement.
{"formula": "Cu2MgSiSeS3", "space_group": "Cm", "property": "point defect", "of": {"defect": "Mg vacancy"}, "method": {"name": "HSE06 supercell at one k-point, with the atoms held where r²SCAN left them after a search in PBEsol, and corrected for its size", "program": "VASP 6.6.1, with our DFT code for the band gap and the permittivities, and pydefect 0.10.1 for the correction"}, "notes": ["Charges from +2 to −2 were calculated, in a supercell of 48 atoms whose images lie 10.1 Å apart. There, at one mean-value k-point, away from Γ, VASP relaxed 27 defect structures with PBEsol, and then, with r²SCAN, the best at each charge that the defect held. A relaxation stops, often at its first step in the second functional, once it is predicted to gain under 4 meV more in the first or 8 meV in the second, and that gain is counted. One that runs out of steps may have up to 50 meV left. The size correction (after Kumagai and Oba) uses a static permittivity of 8.4 to 8.6 by axis.", "Each charge's spin was chosen at a k-point that splits degenerate levels, and in PBEsol unless another came close there, so a higher one may be the true one.", "The remaining notes are on the crystal's structure and ground state.", "r²SCAN puts Cu's and Ag's filled d levels too high, so such a compound's gap is typically 0.6 to 1.1 eV too narrow, and can close."], "caution": "Some of these results are doubtful; see the notes after them.", "values": {"host_band_gap_eV": 2.69, "stable_charges": [0, -1, -2], "transition_levels": [{"charges": "0/-1", "above_valence_band_eV": null, "below_conduction_band_eV": null}, {"charges": "-1/-2", "above_valence_band_eV": null, "below_conduction_band_eV": null}]}, "structure": {"cell": {"a": 7.73, "b": 7.718, "c": 6.441, "beta": 126.28}, "sites": [["Cu", "4b", 0, 0.236, 0], ["Mg", "2a", 0.4921, 0, 0.4727], ["Si", "2a", 0.9837, 0, 0.4826], ["Se", "2a", 0.3494, 0, 0.746], ["S", "2a", 0.8867, 0, 0.7336], ["S", "4b", 0.3639, 0.2769, 0.234]], "relaxed_in": "r²SCAN", "starting_structure": "a calculated one from the Open Quantum Materials Database"}, "ground_state": {"method": "r²SCAN", "program": "our DFT code", "energy_above_hull_meV_per_atom": 15, "magnetic_order": "none"}, "notes_on_the_results": {"notes": ["VASP then ran HSE06 on four of the defect's structures and on the perfect cell, with the atoms held. Those are the states that were stable in r²SCAN or might become so, and the hybrid hasn't tested any other charge. The valence-band top is the perfect cell's highest level, moved by r²SCAN's step from its k-point to the true top, and the gap of 2.7 eV is HSE06's by our DFT code.", "A carrier is widely spread in the hybrid. In so small a cell its exchange with itself and the size correction then make its level too deep, so that isn't settled. In our tests such acceptors came out 0.15 to 0.35 eV deeper than measured.", "As the Fermi level rises through the gap, the defect's charge goes from 0 to −1, then −2. (0/−1) isn't settled, and came out 0.41 eV above the valence-band top and 2.28 eV below the conduction-band bottom. (−1/−2) isn't settled, and came out 0.73 eV above the valence-band top and 1.95 eV below the conduction-band bottom. No positive state was found to be stable in the gap.", "Counting from the valence-band top, the study from r²SCAN's energies, in the same gap, has (0/−1) at 0.11 eV; (−1/−2) at 0.52 eV.", "At a charge of −2, its 3 nearest S (at first 2.47 Å away) move about 0.05 Å inwards, and its nearest Se (at first 2.57 Å away) moves about 0.15 Å inwards. At a charge of −1, with one unpaired electron, its 3 nearest S (at first 2.47 Å away) move about 0.05 Å inwards, and its nearest Se (at first 2.57 Å away) moves about 0.15 Å inwards. At a charge of 0, with two unpaired electrons, its 3 nearest S (at first 2.47 Å away) move about 0.1 Å inwards, and its nearest Se (at first 2.57 Å away) moves about 0.2 Å inwards.", "At a charge of 0 and −1 a carrier has a wide orbital, which in so small a cell gains up to 0.14 eV too much by exchange with itself, so it may be bound that much less.", "At a charge of +1 and 0 at least one starting structure didn't settle, or rearranged the whole cell, and is left out. At a charge of 0 or above, the vacancy's holes can bond the anions around it in many ways. So further starting structures brought those anions together, or moved one towards the empty site. The most promising new structures, if any, were also relaxed in r²SCAN, and count where it finds them clearly lower. A still lower one isn't ruled out.", "In r²SCAN another spin lay about as low at a charge of 0. The hybrid wasn't run with that spin, so such a charge may be more stable than it seems here.", "HSE06 often makes so wide a gap too narrow, by a few tenths of an eV or, in the widest, by over 2 eV, so levels may lie further from one edge or both than is given, and one just inside the true gap may be missed."], "on_the_method": {"known_error": "This sort of defect wasn't checked systematically, but donors' levels deeper than 0.1 eV were 0.3 eV from measured ones on average, and anion vacancies' 0.5 eV."}}, "run_times": {"this_property": ["Our DFT code, r²SCAN single point (8 atoms, 60 k-points): 10 s on 4 vCPUs (AMD EPYC).", "Our DFT code, HSE06 single point with band energies (8 atoms, 60 k-points, bands at 3 k-points): 53 s on 16 vCPUs (AMD EPYC).", "Our DFT code, r²SCAN single point with band energies (8 atoms, 128 k-points, bands at 4 k-points): 16 s on 4 vCPUs (AMD EPYC).", "Our DFT code, r²SCAN DFPT Γ-point phonons, permittivity and Born charges with their ground state (8 atoms, 100 k-points, further k-points of its own for the field's response): 38 s on 16 vCPUs (AMD EPYC).", "pydefect, finite-size charge corrections, 22 runs: 2 to 3 s each on 4 vCPUs (AMD EPYC), summing to 46 s.", "Its runs, timed or not, include those on the perfect crystal, and the semilocal search for the defect's structures."]}}